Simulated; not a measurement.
{"formula": "CaCuSbSe3", "space_group": "P2_1/m", "property": "band gap", "method": {"name": "HSE06, without phonons or spin–orbit coupling, but for the values that name the coupling", "program": "our DFT code", "known_error": "In our tests on 80 compounds of Cu or Ag, HSE06 missed the measured gap by 0.35 eV on average, and was usually too narrow."}, "notes": ["HSE06's band edges were sought on its k-mesh, at points where the ground state's bands lie at or near their edges, and where its own levels pointed to a narrower gap. So a place that symmetry doesn't fix is usually taken from those bands, and is only rough.", "The change that spin–orbit coupling makes to the gap is from HSE06 made self-consistent with it.", "Coordinates of k are in the reciprocal axes of the conventional cell."], "values": {"band_gap_eV": 1.42, "gap_type": "indirect, but nearly direct", "valence_top_at": "zone-boundary point k = (0, 0, 0.5)", "conduction_bottom_at": "near k = (0.52, 0, −0.16)", "least_direct_gap_eV": 1.45, "least_direct_gap_at": "near k = (0.52, 0, −0.22)", "band_gap_with_spin_orbit_eV": 1.3, "gap_type_with_spin_orbit": "indirect", "least_direct_gap_with_spin_orbit_eV": 1.33}, "structure": {"cell": {"a": 8.451, "b": 4.002, "c": 8.804, "beta": 101.53}, "sites": [["Ca", "2e", 0.1745, 0.25, 0.2443], ["Cu", "2e", 0.073, 0.25, 0.5743], ["Sb", "2e", 0.6667, 0.25, 0.1598], ["Se", "2e", 0.1022, 0.25, 0.8702], ["Se", "2e", 0.5811, 0.25, 0.8341], ["Se", "2e", 0.7755, 0.25, 0.495]], "relaxed_in": "r²SCAN", "starting_structure": "a calculated one from the Alexandria database"}, "ground_state": {"method": "r²SCAN", "program": "our DFT code", "energy_above_hull_meV_per_atom": 84, "band_gap_eV": 0.85, "band_gap_with_spin_orbit_eV": 0.74, "magnetic_order": "none"}, "repeats": [{"of": "relaxation and ground state", "report": ["VASP relaxed CaCuSbSe₃ again in r²SCAN, from our DFT code's structure but with its own starting spins, with VASP's own PAW files and energies of the elements. Our DFT code's values are in brackets.", "It has space group P2_1/m, with a = 8.456 Å (8.451 Å), b = 4.003 Å (4.002 Å), c = 8.793 Å (8.804 Å), β = 101.53° (101.53°), and no atom shifted by more than 0.007 Å within the cell.", "Formation energy: −0.858 eV per atom (−0.857).", "Volume: 24.30 Å³ per atom (24.31).", "Gap in HSE06: 1.40 eV (1.42).", "Gap in r²SCAN: 0.84 eV (0.85).", "For the gap, VASP ran HSE06 on a coarse k-mesh. Its gap is corrected by the change in our DFT code's from that mesh to the ground state's, which is −0.03 eV."], "run_times": {"this_calculation": ["The learned potential PET-OMat, finite-difference Hessian to precondition DFT's relaxation (12 atoms): 13 s on 4 vCPUs (AMD EPYC).", "Our DFT code, HSE06 single point with band energies (12 atoms, 9 k-points, bands at 3 k-points): 12 s on 16 vCPUs (AMD EPYC)."]}}], "run_times": {"this_property": ["Our DFT code, HSE06 single point with band energies, 2 runs (12 atoms): 16 s (12 k-points, bands at 4 k-points) and 34 s (48 k-points, bands at 5 k-points) on 16 vCPUs (AMD EPYC).", "Our DFT code, HSE06+SOC single point with band energies (12 atoms, 12 k-points, bands at 4 k-points): 72 s on 32 vCPUs (AMD EPYC).", "Together these used 52 vCPU-minutes."]}}